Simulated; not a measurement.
{"formula": "C16H20Cl2CuN4O10", "space_group": "P-1", "property": "relaxed structure and formation energy", "method": {"name": "r²SCAN+rVV10", "program": "dft", "known_error": "On molecular and organic crystals with hydrogen in our tests, none with a Hubbard U, it put 14 formation energies 0.1 eV per atom below their measured enthalpies, and made volumes 5% too small, on average. Its competing phases and elements may have used any of our builds. Put on one zero, their energies agreed within 0.13 meV per atom in nine of ten, but about one magnetic run in fifty ended in another state."}, "notes": ["The hull is built from a list of measured and predicted phases of these elements, in the same method. Most of those were relaxed by a learned potential and then loosely by DFT, which in a few left the potential's cell as it was.", "In our tests the cohesive energies of 22 transition metals missed by 0.4 eV per atom on average, and a compound carries its elements' errors in proportion.", "The formation energy leaves out zero-point energy, which matters with so much hydrogen, and in our tests those of compounds rich in N–H bonds lay 0.06 to 0.19 eV per atom below their measured enthalpies.", "The cohesive energy is relative to free atoms, and not to free molecules.", "An organic compound can lie far above the hull and still keep, since its bonds change only over high barriers.", "The groups are judged by their atoms' distances, and leave out bonds to metals.", "A label such as N1 counts that element's sites, in the structure's order.", "The formation energy is relative to N₂ molecules, H₂ molecules, fcc Cu, graphite, O₂ molecules and Cl₂ molecules.", "Our list of phases has no other structure of this formula, so none was compared.", "r²SCAN binds monovalent Cu in oxides too weakly against divalent Cu and the metal, by about 0.1 eV for each Cu atom in our test against measurement. So it makes Cu₂O unstable against CuO and Cu, though the real one is stable.", "Without a U, the gap in r²SCAN+rVV10 of a compound with moments on an open d shell can be several times too narrow.", "r²SCAN+rVV10 can choose the wrong magnetic order, or give one to a crystal that really has none."], "caution": "Some of these results are doubtful; see the notes after them.", "values": {"formation_energy_eV_per_atom": -0.201, "energy_above_hull_meV_per_atom": 500, "cohesive_energy_eV_per_atom": 4.44, "band_gap_eV": 1.77, "gap_is_direct": false, "least_direct_gap_eV": 2.41, "density_g_per_cm3": 1.9, "volume_Å3_per_atom": 9.3, "magnetic_order": "ferromagnetic", "kind_of_order_is_decided_in_this_method": false, "net_moment_μB_per_formula_unit": 1.0, "covalent_groups_of_non_metals_per_formula_unit": {"C8H10N2O": 2, "ClO4": 2}, "dimensions_of_bonding": 0, "is_polar": false, "nearest_neighbours_Å": {"N–H": 1.02, "H–C": 1.08, "C–O": 1.26, "N–C": 1.33, "O–Cl": 1.44, "Cu–O": 1.96}, "neighbours": {"N1": "2 C at 1.34 Å (119° apart) and 1 Cu at 1.98 Å", "N2": "1 H at 1.02 Å and 2 C at 1.33 and 1.45 Å (C–N–C 123°)", "H1, H2, H3, H4, H5, H6, H8, H9 and H10": "1 C at 1.08 to 1.09 Å", "H7": "1 N at 1.02 Å, facing 1 O at 1.94 Å (N–H···O 178°)", "Cu": "4 O (2 at 1.96 and 2 at 2.83 Å) and 2 N at 1.98 Å [CuO₂N₂ square, angles 85 to 95°]", "C1, C3 and C7": "1 H at 1.08 Å and 2 C at 1.38 to 1.39 Å (C–C–C 119°)", "C2": "1 N at 1.34 Å and 2 C at 1.39 and 1.50 Å", "C4": "1 H at 1.08 Å, 1 N at 1.34 Å and 1 C at 1.38 Å (N–C–C 122°)", "C5": "1 O at 1.26 Å, 1 N at 1.33 Å (O–C–N 123°) and 1 C at 1.49 Å", "C6": "3 H at 1.09 Å and 1 C at 1.49 Å", "C8": "2 H at 1.09 Å (108° apart), 1 N at 1.45 Å and 1 C at 1.50 Å (N–C–C 112°)", "O1": "1 C at 1.26 Å and 1 Cu at 1.96 Å (C–O–Cu 136°)", "O2, O4 and O5": "1 Cl at 1.44 to 1.46 Å", "O3": "1 Cl at 1.45 Å and 1 Cu at 2.83 Å (Cl–O–Cu 130°)", "Cl": "4 O (1 at 1.44, 2 at 1.45 and 1 at 1.46 Å)"}, "shortest_distances_of_other_pairs_Å": {"Cu–C": 2.87}, "lowest_mixture_of_other_formulas": [{"formula": "NH4HCO3", "space_group": "Pccn", "share_of_atoms": 0.377, "formation_energy_eV_per_atom": -0.965, "structure_is_from": "the Materials Project"}, {"formula": "C", "share_of_atoms": 0.236}, {"formula": "NH4Cl", "space_group": "P-43m", "share_of_atoms": 0.226, "formation_energy_eV_per_atom": -0.706, "structure_is_from": "the Materials Project"}, {"formula": "CO2", "space_group": "Pa-3", "share_of_atoms": 0.085, "formation_energy_eV_per_atom": -1.384, "structure_is_from": "the Materials Project"}, {"formula": "H2O", "space_group": "R-3", "share_of_atoms": 0.057, "formation_energy_eV_per_atom": -1.067, "structure_is_from": "the Materials Project"}, {"formula": "Cu", "share_of_atoms": 0.019}], "energy_above_that_mixture_meV_per_atom": 500}, "structure": {"cell": {"a": 7.667, "b": 8.016, "c": 8.874, "alpha": 73.62, "beta": 72.94, "gamma": 76.21}, "sites": [["N", "2i", 0.0462, 0.1766, 0.0953], ["N", "2i", 0.28, 0.9443, 0.6292], ["H", "2i", 0.1168, 0.3501, 0.5134], ["H", "2i", 0.1323, 0.5786, 0.202], ["H", "2i", 0.1808, 0.5061, 0.7068], ["H", "2i", 0.2985, 0.2156, 0.4012], ["H", "2i", 0.3231, 0.1363, 0.9784], ["H", "2i", 0.3162, 0.8105, 0.8582], ["H", "2i", 0.3317, 0.9325, 0.5125], ["H", "2i", 0.3458, 0.3241, 0.5311], ["H", "2i", 0.3935, 0.3883, 0.0454], ["H", "2i", 0.3823, 0.6813, 0.7122], ["Cu", "1a", 0, 0, 0], ["C", "2i", 0.0645, 0.5826, 0.7749], ["C", "2i", 0.0922, 0.7278, 0.815], ["C", "2i", 0.1101, 0.4633, 0.1743], ["C", "2i", 0.2166, 0.2182, 0.0491], ["C", "2i", 0.2141, 0.1046, 0.6561], ["C", "2i", 0.2459, 0.2572, 0.5153], ["C", "2i", 0.2539, 0.3597, 0.0873], ["C", "2i", 0.2779, 0.7852, 0.7584], ["O", "2i", 0.1339, 0.133, 0.7941], ["O", "2i", 0.1794, 0.7487, 0.3967], ["O", "2i", 0.3149, 0.8088, 0.1136], ["O", "2i", 0.4226, 0.915, 0.2879], ["O", "2i", 0.4837, 0.6091, 0.2941], ["Cl", "2i", 0.3493, 0.7694, 0.2737]], "relaxed_in": "r²SCAN+rVV10", "before_relaxation": {"source": "a measured one from the Crystallography Open Database", "space_group": "P-1", "cell": {"a": 7.777, "b": 8.157, "c": 8.91, "alpha": 74.49, "beta": 73.95, "gamma": 76.3}, "sites": [["N", "2i", 0.0419, 0.1796, 0.0942], ["N", "2i", 0.2777, 0.9369, 0.634], ["H", "2i", 0.1213, 0.3216, 0.5183], ["H", "2i", 0.1246, 0.5583, 0.2063], ["H", "2i", 0.1656, 0.5173, 0.7128], ["H", "2i", 0.2837, 0.2006, 0.4224], ["H", "2i", 0.3059, 0.1526, 0.9913], ["H", "2i", 0.3089, 0.8041, 0.8539], ["H", "2i", 0.3238, 0.9255, 0.5346], ["H", "2i", 0.3255, 0.3055, 0.5327], ["H", "2i", 0.3643, 0.3854, 0.0616], ["H", "2i", 0.3707, 0.6867, 0.7235], ["Cu", "1a", 0, 0, 0], ["C", "2i", 0.0674, 0.5838, 0.7734], ["C", "2i", 0.0941, 0.7262, 0.8156], ["C", "2i", 0.104, 0.4605, 0.1795], ["C", "2i", 0.2092, 0.2209, 0.0515], ["C", "2i", 0.2118, 0.0939, 0.6612], ["C", "2i", 0.2378, 0.2433, 0.5216], ["C", "2i", 0.2449, 0.3597, 0.0926], ["C", "2i", 0.2773, 0.7814, 0.7619], ["O", "2i", 0.1341, 0.1228, 0.7978], ["O", "2i", 0.1907, 0.7402, 0.3945], ["O", "2i", 0.307, 0.8112, 0.1152], ["O", "2i", 0.4222, 0.9071, 0.2899], ["O", "2i", 0.4864, 0.6122, 0.2803], ["Cl", "2i", 0.351, 0.7668, 0.2706]]}}, "measured": ["Measured at 100 K: a = 7.777 Å, b = 8.157 Å, c = 8.910 Å, α = 74.49°, β = 73.95° and γ = 76.30° (Inorganic Chemistry, 2004; COD 4311935). The relaxed volume is 4.3% smaller. In the measured cell, the relaxed fractional coordinates put every atom but H within 0.14 Å of its measured place, and every H within 0.24 Å. A measured place of H is often rough, above all where it was found with X-rays, which hardly see H and put it too near the atom that it is bonded to."], "notes_on_the_results": {"notes": ["DFT reaches this structure both by itself and after a learned potential has taken the relaxation's first steps. No distortion of lower symmetry was looked for, except any that an order of spins or orbitals brings, so the crystal may be unstable against one.", "Another state ties with parallel spins, which are shown by convention.", "Through its 2 N and 4 O, Cu shares corners with 2 Cl. Through its 4 O, Cl shares a corner with 1 Cu. That count leaves out C.", "The strongest bonds, judged by their lengths, form separate CuC₁₆O₂N₄H₂₀ and ClO₄ groups, and the shortest contact between those is H–O at 1.94 Å. Between atoms other than H it is Cu–O at 2.83 Å.", "The magnetic order is undecided, since the lowest states are too close to rank with confidence. The spins lie 7.7 Å or more apart and hardly couple, so they would be paramagnetic at all but the lowest temperatures.", "The band gap runs from the top of the valence bands at the zone-boundary point k = (0, 0, 0.5) in the majority spin to the bottom of the conduction bands at the zone-boundary point k = (0.5, 0.5, 0.5) in the other. The least direct gap within one spin lies at the zone-boundary point k = (0.5, 0, 0). Here k is in the reciprocal axes of the conventional cell."]}, "run_times": {"relaxation_and_ground_state": ["The learned potential PET-MAD, first guess at the structure, which DFT may not use (53 atoms): 29 s on 4 vCPUs (Intel Xeon).", "r²SCAN+rVV10 single point, 15 runs: from 6 s (53 atoms, 12 k-points, light settings) to 23 s (106 atoms, 9 k-points, spin-polarised, light settings) on 16 vCPUs, summing to 2.9 min.", "r²SCAN+rVV10 relaxation, 5 runs (spin-polarised): from 29 s (53 atoms, 12 k-points, 10 steps) to 85 s (53 atoms, 3×3×3 k-mesh, 14 steps) on 16 vCPUs (AMD EPYC), summing to 4.9 min.", "r²SCAN+rVV10 single point with band energies, 2 runs (53 atoms, 96 k-points, spin-polarised): 77 s (bands at 51 k-points) and 84 s (bands at 90 k-points) on 16 vCPUs (AMD EPYC).", "Together these used 2.8 vCPU-hours."]}}